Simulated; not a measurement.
{"formula": "MnS", "space_group": "Fm-3m", "property": "the gap and the moments in a hybrid functional", "method": {"name": "a hybrid functional, starting from the crystal as relaxed in r²SCAN", "program": "dft", "settings": {"hybrid": "PBE0"}, "run_in": "PBE0", "as_run": ["The DFT code calculated the crystal as relaxed in r²SCAN, with no atom moved and in its magnetic order, in PBE0, which has 25% exact exchange at every range, with the rest of exchange and correlation from PBE."], "in_general": "Bands and any moments are made self-consistent in the hybrid from the ground state's magnetic order, with atoms held and without spin–orbit coupling. The less a crystal screens, the more exact exchange it needs. In our tests against 125 nonmagnetic solids' measured gaps, HSE06 was mostly nearer where PBE0 gave under 5 eV, which averaged 0.5 too wide. PBE0 was nearer above. Beyond 6.5 eV both fell short. The DFT code gives the levels and the moments, and our own scripts find the band edges among them."}, "notes": ["The DFT code calculated the crystal as relaxed in r²SCAN, with no atom moved and in its magnetic order, in PBE0, which has 25% exact exchange at every range, with the rest of exchange and correlation from PBE."], "values": {"band_gap_by_PBE0_in_eV": 3.59}, "structure": {"cell": {"a": 5.169}, "sites": [["Mn", "4a", 0, 0, 0], ["S", "4b", 0.5, 0.5, 0.5]], "relaxed_in": "r²SCAN", "starting_structure": "a measured one from the Crystallography Open Database"}, "notes_on_the_results": {"notes": ["Band gap (PBE0): 3.59 eV, indirect. The least direct gap is 4.21 eV. That is in the zone of the magnetic cell, which is twice as large as the crystal's primitive cell and folds its bands. r²SCAN's own gap is 1.71 eV, and its least direct gap is 2.15 eV.", "Moments in PBE0: Mn 4.41 (4.30 before) μB, with a net moment of 0.00 μB per formula unit."]}, "run_times": {"this_calculation": ["PBE0 single point with band energies (4 atoms, 108 k-points, bands at 3 k-points, spin-polarised): 23 s on 16 vCPUs (AMD EPYC)."]}}